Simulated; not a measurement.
{"formula": "C10H14N2O4Se", "space_group": "P2_1", "property": "spin–orbit splittings at the band edges", "method": {"name": "r²SCAN with spin–orbit coupling", "program": "dft", "known_error": "In our tests on 11 semiconductors with no atom heavier than tellurium, r²SCAN's split-off energies were typically 5% under the measured ones (in Carrier and Wei, arXiv:cond-mat/0403409), while its gaps are usually too narrow, and its spin splittings have had only one test against measurement (Sakano et al., arXiv:1205.3005)."}, "notes": ["The bands, and so the gap, were made self-consistent with spin–orbit coupling, with no atom moved.", "Coordinates of k are in the reciprocal axes of the conventional cell.", "The remaining notes are on the crystal's structure and ground state.", "In a crystal of molecules, the gap in r²SCAN+rVV10 was typically 35 to 45% narrower than by G₀W₀ in our tests."], "structure": {"cell": {"a": 9.231, "b": 5.055, "c": 11.83, "beta": 90.4}, "sites": [["C", "2a", 0.0093, 0, 0.2292], ["C", "2a", 0.0873, 0.7765, 0.3982], ["C", "2a", 0.1255, 0.1642, 0.2274], ["C", "2a", 0.1542, 0.3569, 0.1344], ["C", "2a", 0.1472, 0.162, 0.6814], ["C", "2a", 0.2283, 0.1454, 0.3193], ["C", "2a", 0.27, 0.3244, 0.6314], ["C", "2a", 0.4101, 0.1785, 0.6526], ["C", "2a", 0.4227, 0.1223, 0.7796], ["C", "2a", 0.486, 0.3547, 0.8431], ["H", "2a", 0.0634, 0.3646, 0.0749], ["H", "2a", 0.0741, 0.5051, 0.8358], ["H", "2a", 0.1216, -0.0115, 0.6307], ["H", "2a", 0.1739, 0.5554, 0.1676], ["H", "2a", 0.2507, 0.3011, 0.0867], ["H", "2a", 0.2512, 0.3585, 0.5416], ["H", "2a", 0.2767, 0.9259, 0.4614], ["H", "2a", 0.2738, 0.5189, 0.6719], ["H", "2a", 0.4036, 0.8884, 0.1878], ["H", "2a", 0.4217, 0.5335, 0.8275], ["H", "2a", 0.4898, 0.9478, 0.7939], ["H", "2a", 0.4991, 0.8514, 0.6003], ["H", "2a", 0.5026, 0.3007, 0.627], ["H", "2a", 0.4975, 0.4708, 0.9989], ["O", "2a", 0.0724, 0.6115, 0.4719], ["O", "2a", 0.3341, 0.2938, 0.3308], ["O", "2a", 0.4066, 0.9416, 0.5873], ["O", "2a", 0.49, 0.299, 0.9607], ["N", "2a", 0.012, 0.312, 0.6896], ["N", "2a", 0.2049, 0.9434, 0.3951], ["Se", "2a", 0.2242, 0.0354, 0.8298]], "relaxed_in": "r²SCAN+rVV10", "starting_structure": "a measured one from the Crystallography Open Database"}, "values": {"r²SCAN_gap_without_the_coupling_eV": 3.14, "r²SCAN_gap_with_the_coupling_eV": 3.14, "valence_top_at": "zone-boundary point k = (0.5, 0, 0)", "conduction_bottom_at": "near k = (0.5, 0.5, −0.33)", "valence_spin_splitting_meV": 0, "valence_spin_splitting_coefficient_α_eV_Å": "under 0.05", "conduction_spin_splitting_meV": 0}, "ground_state": {"method": "r²SCAN+rVV10", "program": "dft", "energy_above_hull_meV_per_atom": 175, "magnetic_order": "none"}, "notes_on_the_results": {"notes": ["Without the coupling, neither edge is a threefold level that lies clear of the other bands, so no split-off energy is given.", "Spins at the valence edge: the band's two branches lie within 1 meV of each other. Near the zone-boundary point k = (0.5, 0, 0) they have no splitting that is linear in k, or one with a coefficient under 0.05 eV Å. The fit gives about 0.026, which is too small to be resolved here.", "Spins at the conduction edge: the band's two branches lie within 1 meV of each other. At the zone-boundary point k = (0.5, 0.5, −0.5) the level is fourfold, or nearly, so no one linear coefficient describes it. In the directions that were tried, a step of 0.004 Å⁻¹ parts the two levels nearest the gap as an α of up to 0.08 eV Å would, which doesn't count.", "The remaining notes are on the crystal's structure and ground state.", "Its volume ends 6% smaller than in the measured structure from which it began. The calculation leaves out thermal and zero-point expansion."]}, "run_times": {"this_property": ["r²SCAN single point, 2 runs (62 atoms): 18 s (24 k-points) and 32 s (72 k-points) on 16 vCPUs (Intel Xeon).", "r²SCAN single point with band energies, 2 runs (62 atoms, 24 k-points): 28 s (bands at 26 k-points) and 40 s (bands at 57 k-points) on 16 vCPUs (Intel Xeon).", "r²SCAN+SOC single point with band energies (62 atoms, 24 k-points, with a search for the band edges over many further k-points): 3.4 min on 16 vCPUs (Intel Xeon).", "Together these used 86 vCPU-minutes."]}}